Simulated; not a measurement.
{"formula": "ZrO2", "space_group": "Pca2_1", "property": "refractive index and optical absorption", "method": {"name": "r²SCAN by independent particles, moved to HSE06's gap, without excitons, local fields, phonons or spin–orbit coupling", "program": "dft", "known_error": "In our tests on 54 crystals with direct gaps over 1.2 eV, it missed the refractive index measured below the gap by 3% on average, while Abbe numbers were about a quarter too high, and absorption near the edge was often only half the measured."}, "notes": ["Coordinates of k are in the reciprocal axes of the conventional cell.", "The remaining notes are on the crystal's structure and ground state.", "The gap in r²SCAN is typically 20 to 30% too narrow, by our tests."], "structure": {"cell": {"a": 5.287, "b": 5.073, "c": 5.098}, "sites": [["Zr", "4a", 0.0306, 0.2335, 0], ["O", "4a", 0.1341, 0.4322, 0.3584], ["O", "4a", 0.2294, 0.9636, 0.7512]], "relaxed_in": "r²SCAN", "starting_structure": "a calculated one from the Materials Project"}, "values": {"refractive_index_at_long_wavelengths": 2.15, "electronic_permittivity": 4.6, "refractive_index_at_589_nm": 2.19, "refractive_index_at_589_nm_by_polarisation": {"along a": 2.16, "along b": 2.23, "along c": 2.17}, "birefringence_at_long_wavelengths": 0.064, "birefringence_at_589_nm": 0.069, "abbe_number": 40, "onset_of_direct_absorption_at_1_per_μm_eV": 5.81, "onset_above_band_gap_eV": 0.31, "onset_of_direct_absorption_at_10_per_μm_eV": 6.09, "direct_absorption_at_589_nm_per_μm": 0, "efficiency_of_an_ideal_solar_cell_0.5_μm_thick_by_direct_absorption_percent": 0.0}, "measured": ["Measured on ZrO2 (phase not stated): electronic permittivity 4.8 (from refractive index squared).", "Measured on ZrO2 (phase not stated): electronic permittivity 4.8 (refractive index squared).", "Measured on ZrO2 (phase not stated): refractive index 2.19.", "Measured on ZrO2 (phase not stated): refractive index 2.13.", "Measured on ZrO2 (phase not stated): refractive index 2.19 (average index).", "Measured on ZrO2 (cubic, Fm-3m): refractive index 2.15 (probably yttria-stabilised).", "Measured on ZrO2 (phase not stated): refractive index 2.2 (average index).", "Measured on ZrO2 (baddeleyite, P21/c): size of the birefringence 0.07 (greatest minus least index).", "Measured on ZrO2 (phase not stated): size of the birefringence 0.07."], "ground_state": {"method": "r²SCAN", "program": "dft", "energy_above_hull_meV_per_atom": 17, "magnetic_order": "none"}, "notes_on_the_results": {"notes": ["Every transition is moved up by 1.12 eV, which makes the least direct gap 5.63 eV, as in HSE06. The band gap in HSE06 is 5.50 eV, and without phonons nothing is absorbed between the two.", "The transition across r²SCAN's least direct gap, at a point near k = (0.07, 0.5, 0), is forbidden or nearly so: its Kane energy 2|p|²/m is under 0.01 eV. The first transition at that point whose mean Kane energy is 1 eV or more lies 1.16 eV higher.", "Some polarisation reaches 1 per μm at 5.79 eV, and at 5.90 eV all of them do, a spread of 0.11 eV. By axis, it is first reached at 5.82 eV along a, 5.79 eV along b and 5.90 eV along c.", "Up to 13 eV, the mean ε₂, smoothed, has peaks of 6.6 at 7.6 eV, 7.1 at 8.5 eV and 8.0 at 10.6 eV.", "The onsets share the error of HSE06's gap. In our tests on crystals other than halides to which it gave 4 to 6 eV, HSE06 missed 14 measured band gaps by 0.4 eV on average, nearly always too narrow, and 28 edges of absorption by as much, either way.", "The remaining notes are on the crystal's structure and ground state.", "The crystal lies 17 meV per atom above another structure of this formula, a measured one (COD 2300296) in space group P2_1/c."]}, "run_times": {"this_property": ["HSE06 single point with band energies (12 atoms, 36 k-points, bands at 3 k-points): 17 s on 16 vCPUs (AMD EPYC).", "r²SCAN single point with independent-particle optics, 2 runs (12 atoms, 128 k-points): 20 s (1 k-point for the optics, 42 empty bands) and 6.0 min (53 empty bands) on 4 vCPUs.", "Together these used 30 vCPU-minutes."]}}